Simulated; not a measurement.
{"film": "amorphous In–Ga–Zn oxide (In:Ga:Zn = 2:1:2)", "defect": "an oxygen vacancy", "method": "Plane-wave PAW DFT in VASP 6.6.1, with the potentials In_d, Ga_d_GW, Zn, O and H, at 450 eV, in a periodic amorphous cell of about 72 metal atoms, made self-consistent at the one k-point (¼, ¼, ¼). Each run begins with a rough one in PBEsol, which in a charged cell gives a BRMIX warning, as it starts from neutral atoms. Every run is a single point at a structure that r²SCAN relaxed in our DFT code, in a cell that a learned potential had quenched. A defect's structure is a minimum from a search about one site. It needn't be the lowest there, nor its charge the stable one. The cell has one defect for about 100 O, and a uniform background cancels any charge. Its O are matched to the perfect film's by the least movement, which also names any vacant site, and a distance from the defect is from the nearest of that site and its H. The O K edge is the absorption of X-rays by one O's 1s electron, in the dipole approximation, as the mean of three polarisations. The cell is made self-consistent, without spin, with a whole 1s electron or half of one taken from that O and from the cell, in the meta-GGA r²SCAN or LAK. With that density held, the empty levels are found at four special k-points. A line's energy is its level, plus the cost in total energy of the whole hole in the same functional, plus one constant for each method, which puts crystalline ZnO's highest peak at 537.6 eV, the median of seven published spectra, which span 1.1 eV. Lines are Gaussians, 1 eV wide at half height, and there are no vibrations or excitations of a second electron. Everything is for 528 to 548 eV. The edge is where the cross-section first reaches 0.25 Mb, the mean energy is weighted by it, and a peak is a maximum that stands out by 3% of the highest. An initial-state shift is the depth of r²SCAN's 1s level with no hole, less the mean in the perfect cell. For that, the levels of the half of the atoms that lie furthest from the defect are aligned with the perfect cell's. The O is the hydroxyl's, or at a vacancy the one within 4 Å whose level the vacancy changes most, up or down. It's compared with the O at the same site of the perfect film. A film's spectrum would be the mean over all its O. The initial-state shifts aren't corrected for the charged defect's periodic images or background. In, Ga and Zn count as bonded to O within 2.65, 2.35 and 2.5 Å, and to H within 2.45, 2.2 and 2.25, and H to O within 1.3.", "film's_making": "The film is modelled by 7 cubic, periodic and stoichiometric cells of 161 atoms, with no surface and no hydrogen of their own. A learned potential cooled each from a melt, at 10 K/ps from 1,900 to 700 K, at no pressure. 1 more of this film's cells was dropped for beginning to crystallise. r²SCAN relaxed the cells to zero pressure, though a cube keeps a shear stress of about 1 GPa, and aged them: it put a vacancy (neutral, and +2) or a proton at each O, or a hydride beside each metal atom, relaxed, undid that and relaxed again, and kept any form that was over 0.04 eV lower with no O–O or metal–metal bond. A wider search can still find lower ones. A sputtered or ALD film isn't made so, and its structure may differ.", "known_errors": "At three sites in r²SCAN with a whole hole, a 3×3×3 mesh in place of the four k-points changed the cross-section by 1% on average, and moved the edge and peaks by at most 0.1 eV, though a faint peak can come or go. No larger cell was tried, and no second code has repeated a spectrum.", "lab_check": "Six measured peaks of crystalline β-Ga₂O₃, In₂O₃ and Mg(OH)₂ were compared with our nearest ones. On the scale that we had fixed beforehand, from the highest peaks of ZnO and MgO, r²SCAN's with a whole hole were 1.0 eV off on average, or 30% of the peaks' spacing, which misses our bar of 15%. That matched different peaks of MgO, so after seeing the spectra we set the scale here on ZnO alone. On it the miss is 0.5 eV (15%) with a whole hole in either functional, which is no fresh test. Half a hole does as well on the oxides, but gives no separate first peak in the hydroxide. The heights weren't checked, and we found no measured spectrum of a film like these or of a defect.", "series": "O K edges: oxygen vacancies in amorphous In–Ga–Zn oxide (In:Ga:Zn = 2:1:2)", "cell": {"name": "cell 3, site 75", "atoms_with_no_defect": "In28 Ga14 Zn28 O91", "side_Å": 12.62, "film's_density_g/cm³": 6.03}, "charge": "+2", "metals_about_the_vacant_site_in_the_perfect_film": "InGa2", "atoms_within_4_Å_of_the_defect_or_described_below,_by_their_numbers_in_this_cell,_xyz_in_Å": "the vacant site: 0.00 0.00 0.00; Ga 31: 1.84 1.69 0.62; O 82: -1.12 1.28 1.98; In 22: -2.52 0.72 0.61; Ga 34: 0.56 -2.07 -1.76; O 150: -0.81 -0.97 -2.50; O 102: 0.51 2.76 -0.01; O 99: -0.70 -2.74 -0.55; O 74: 1.83 0.76 2.14; O 127: -2.46 1.64 -1.29; Ga 32: -1.12 -0.26 3.08; Zn 48: -2.27 -1.92 -1.40; O 108: 3.07 1.11 -0.59; O 153: 0.77 1.59 -2.87; O 117: -2.57 -0.99 2.01; O 126: 2.32 -2.17 -1.28; In 15: -1.36 1.05 -3.01; Zn 61: -0.60 3.12 1.63; O 89: -0.25 -1.92 3.05; O 71: -3.57 -0.83 -0.44", "O": "atom 74", "is": "the most changed O within 4 Å", "neighbours_(and_how_many_O_each_metal_has)": "Ga at 1.78 Å (4 O), Ga at 1.85 Å (4 O), In at 2.16 Å (6 O)", "from_the_defect_Å": 2.92, "in_the_perfect_film": "Ga at 1.83 Å (4 O), Ga at 1.83 Å (4 O), In at 2.14 Å (6 O)", "moved_from_there_Å": 0.34, "initial-state_shift_in_r²SCAN_eV": 0.07, "of_which_the_change_from_the_perfect_film_eV": 0.32, "absorption_in_the_perfect_film": {"cross-section_in_Mb_at_every_0.5_eV_from_528_eV": {"r²SCAN, whole hole": "0.00 0.00 0.00 0.00 0.00 0.00 0.01 0.03 0.08 0.17 0.30 0.46 0.62 0.77 0.83 0.80 0.84 1.01 1.15 1.30 1.33 1.10 0.86 0.71 0.60 0.50 0.43 0.41 0.37 0.35 0.36 0.36 0.36 0.36 0.34 0.35 0.34 0.29 0.28 0.31 0.34", "r²SCAN, half a hole": "0.00 0.00 0.00 0.00 0.00 0.01 0.03 0.06 0.11 0.18 0.27 0.36 0.50 0.63 0.65 0.65 0.77 0.89 1.05 1.31 1.48 1.51 1.35 1.10 0.89 0.72 0.64 0.55 0.50 0.49 0.49 0.47 0.46 0.44 0.45 0.44 0.37 0.33 0.35 0.38 0.38", "LAK, whole hole": "0.00 0.00 0.00 0.00 0.00 0.00 0.01 0.03 0.08 0.16 0.29 0.44 0.60 0.75 0.84 0.80 0.83 0.99 1.11 1.25 1.32 1.09 0.82 0.68 0.57 0.48 0.42 0.40 0.37 0.34 0.34 0.35 0.35 0.35 0.33 0.34 0.33 0.29 0.28 0.30 0.34"}, "peaks_in_eV_(and_Mb)": {"r²SCAN, whole hole": "537.8 (1.36)", "r²SCAN, half a hole": "538.3 (1.52)", "LAK, whole hole": "535.0 (0.84), 537.8 (1.33)"}, "edge_eV": {"r²SCAN, whole hole": 532.82, "r²SCAN, half a hole": 532.9, "LAK, whole hole": 532.84}, "mean_energy_eV": {"r²SCAN, whole hole": 538.89, "r²SCAN, half a hole": 539.39, "LAK, whole hole": 538.88}}, "absorption_with_the_defect": {"cross-section_in_Mb_at_every_0.5_eV_from_528_eV": {"r²SCAN, whole hole": "0.00 0.00 0.00 0.00 0.00 0.00 0.02 0.06 0.14 0.30 0.48 0.65 0.77 0.83 0.80 0.77 0.82 0.94 0.98 1.00 0.99 0.89 0.74 0.69 0.66 0.60 0.55 0.52 0.50 0.43 0.39 0.40 0.39 0.36 0.30 0.28 0.29 0.30 0.27 0.26 0.30", "r²SCAN, half a hole": "0.00 0.00 0.00 0.00 0.00 0.01 0.03 0.07 0.14 0.25 0.38 0.54 0.71 0.79 0.76 0.75 0.89 0.92 0.89 1.04 1.18 1.12 1.01 0.98 0.93 0.83 0.76 0.73 0.64 0.55 0.54 0.54 0.51 0.42 0.36 0.36 0.36 0.32 0.30 0.32 0.35", "LAK, whole hole": "0.00 0.00 0.00 0.00 0.00 0.01 0.03 0.08 0.18 0.34 0.48 0.60 0.68 0.77 0.80 0.77 0.79 0.89 0.94 0.97 0.98 0.89 0.74 0.69 0.65 0.59 0.53 0.50 0.48 0.42 0.38 0.38 0.38 0.34 0.29 0.27 0.28 0.28 0.26 0.25 0.29"}, "peaks_in_eV_(and_Mb)": {"r²SCAN, whole hole": "534.6 (0.83), 537.7 (1.00)", "r²SCAN, half a hole": "534.5 (0.79), 536.3 (0.93), 538.0 (1.19)", "LAK, whole hole": "534.9 (0.80), 537.8 (0.98)"}, "edge_eV": {"r²SCAN, whole hole": 532.36, "r²SCAN, half a hole": 532.5, "LAK, whole hole": 532.24}, "mean_energy_eV": {"r²SCAN, whole hole": 538.73, "r²SCAN, half a hole": 539.18, "LAK, whole hole": 538.71}}, "change_from_the_perfect_film_eV": {"edge": {"r²SCAN, whole hole": -0.45, "r²SCAN, half a hole": -0.41, "LAK, whole hole": -0.6}, "mean energy": {"r²SCAN, whole hole": -0.16, "r²SCAN, half a hole": -0.2, "LAK, whole hole": -0.17}}, "run_times": ["r²SCAN ground state, with core levels and field gradients, in VASP, 2 runs (160 to 161 atoms): 564 to 582 s each on 16 vCPUs (AMD EPYC).", "r²SCAN single point with a core hole, and its absorption at that density, in VASP, 2 runs (160 to 161 atoms): 1,695 to 1,823 s each on 16 vCPUs (AMD EPYC, Intel Xeon).", "r²SCAN single point with half a core hole, and its absorption at that density, in VASP, 2 runs (160 to 161 atoms): 1,964 to 2,635 s each on 16 vCPUs (AMD EPYC).", "LAK single point with a core hole, and its absorption at that density, in VASP, 2 runs (160 to 161 atoms): 1,851 to 2,006 s each on 16 vCPUs (AMD EPYC, Intel Xeon).", "LAK ground state, with core levels and field gradients, in VASP, 2 runs (160 to 161 atoms): 721 to 985 s each on 16 vCPUs (AMD EPYC)."]}